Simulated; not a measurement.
{"formula": "SnSe", "space_group": "I4mm", "property": "band gap", "method": {"name": "HSE06, without phonons or spin–orbit coupling, but for the values that name the coupling", "program": "dft", "known_error": "In our tests on 27 semiconductors to which it gave under 1 eV, HSE06 missed the measured gap by 0.2 eV on average."}, "notes": ["HSE06's band edges were sought on its k-mesh, at points where the ground state's bands lie at or near their edges, and where its own levels pointed to a narrower gap. So a place that symmetry doesn't fix is usually taken from those bands, and is only rough.", "The change that spin–orbit coupling makes to the gap is from HSE06 made self-consistent with it.", "The gap with the coupling is the one to compare with measurement.", "In our tests on 16 gaps under 4 eV, HSE06 with the coupling was 0.2 eV narrower than measured on average, and it can be 1 eV narrower in an ionic crystal.", "Coordinates of k are in the reciprocal axes of the conventional cell."], "caution": "Some of these results are doubtful; see the notes after them.", "structure": {"cell": {"a": 4.234, "c": 6.007}, "sites": [["Sn", "2a", 0, 0, 0], ["Se", "2a", 0, 0, 0.4782]], "relaxed_in": "r²SCAN+rVV10", "starting_structure": "a calculated one from the Open Quantum Materials Database"}, "values": {"band_gap_eV": 0.28, "gap_type": "indirect, but nearly direct", "valence_top_at": "near k = (0.52, 0, 0.44)", "conduction_bottom_at": "near k = (0.52, 0.01, 0.43)", "least_direct_gap_eV": 0.29, "least_direct_gap_at": "near k = (0.52, 0, 0.44)", "band_gap_with_spin_orbit_eV": 0.09, "gap_type_with_spin_orbit": "direct, or nearly so", "least_direct_gap_with_spin_orbit_eV": 0.09}, "measured": ["Measured on SnSe (orthorhombic (GeS-type, Pnma)): band gap 0.99 eV (single crystal, 20 K, x-polarised optical absorption).", "Measured on SnSe (Pnma): band gap 0.9 eV (indirect).", "Measured on SnSe (phase not stated): band gap 0.9 eV (indirect, bulk).", "Measured on SnSe (orthorhombic, Pnma): smallest direct gap 1.2 eV (300 K).", "Measured on SnSe (orthorhombic layered Pmcn, Pnma): smallest direct gap 1.05 eV (300 K, polarised white-light reflection/transmission).", "Measured on SnSe (orthorhombic (GeS-type, Pnma)): smallest direct gap 1.07 eV (single crystal, 20 K, photoreflectance)."], "ground_state": {"method": "r²SCAN+rVV10", "program": "dft", "energy_above_hull_meV_per_atom": 40, "band_gap_eV": 0.23, "band_gap_with_spin_orbit_eV": 0.0, "magnetic_order": "none"}, "notes_on_the_results": {"notes": ["At their nearest, the two edges' k-points lie 0.02 Å⁻¹ apart.", "In so narrow a gap the coupling may have inverted the bands, which this calculation doesn't check.", "The remaining notes are on the crystal's structure and ground state.", "The crystal's relaxation moved far from the starting structure.", "The crystal's relaxation began in space group Aem2 with 4 atoms in the primitive cell, and ended within 0.03 Å of the higher symmetry of space group I4mm.", "The crystal lies 40 meV per atom above another structure of this formula, one from the Materials Project in space group Pnma."]}, "run_times": {"this_property": ["HSE06 single point with band energies, 4 runs (2 atoms, 7×7×7 k-mesh): from 10 s (bands at 6 k-points) to 15 s (bands at 11 k-points) on 16 vCPUs (AMD EPYC), summing to 48 s.", "HSE06+SOC single point with band energies, 6 runs (2 atoms, 7×7×7 k-mesh): from 48 s (bands at 15 k-points) to 80 s (bands at 4 k-points) on 16 vCPUs (AMD EPYC), summing to 6.7 min.", "Together these used 2.0 vCPU-hours."]}}